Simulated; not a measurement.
{"material": "amorphous Ge₂₅S₆₇Se₈", "nominal_atomic_percent": {"Ge": 25.0, "S": 67.0, "Se": 8.0}, "how_its_cells_were_made": "A learned potential (a NEP) cooled 6 melts of about 100 atoms (starting temperature 1200 K) at 0.7 K/ps, under 0.3 GPa, and another, PET-MAD, annealed them. VASP, in r²SCAN+rVV10 without spin, then relaxed each glass's atoms and volume at 0 K. The melts were cooled under a load, which was chosen to bring six trial glasses near their measured densities. So fast a quench leaves more disorder than a real glass has, and the composition may really crystallise or unmix.", "cell": "Number 4 of 6. One cell's values scatter about the glass's.", "atoms_in_the_cell": {"Ge": 25, "S": 67, "Se": 8}, "structure": {"method": "A learned potential's quench, last relaxed in r²SCAN+rVV10 by our DFT code.", "cubic_cell_side_angstrom": 14.313, "positions_angstrom": {"Ge": [[14.1, 1.16, 7.05], [5.96, 9.63, 2.3], [8.29, 2.37, 11.03], [2.21, 5.61, 0.4], [9.64, 5.53, 10.15], [1.68, 3.99, 6.37], [0.2, 13.13, 13.38], [13.37, 4.73, 13.78], [8.07, 0.03, 4.16], [8.63, 0.95, 14.18], [2.85, 1.54, 8.35], [6.04, 2.19, 9.15], [7.08, 12.48, 7.1], [5.63, 10.0, 5.23], [6.67, 12.94, 1.18], [13.93, 9.18, 6.48], [10.36, 2.13, 2.64], [8.77, 8.31, 12.0], [11.81, 5.68, 2.41], [0.16, 6.53, 4.43], [6.33, 6.57, 10.83], [4.42, 6.49, 2.21], [3.8, 4.74, 8.88], [11.2, 7.54, 5.18], [13.28, 11.94, 11.05]], "S": [[1.79, 13.54, 5.17], [9.72, 3.93, 11.72], [5.45, 3.83, 7.74], [0.6, 4.15, 0.96], [6.49, 6.69, 5.19], [0.12, 0.45, 4.93], [8.94, 0.49, 12.03], [0.24, 9.07, 9.91], [6.51, 5.91, 12.95], [11.81, 0.1, 9.38], [9.65, 5.28, 6.87], [12.12, 12.35, 9.21], [10.14, 13.48, 4.35], [11.92, 0.71, 7.45], [9.59, 7.34, 6.73], [6.12, 10.9, 0.48], [13.12, 9.71, 11.25], [11.27, 0.09, 2.91], [9.64, 9.68, 0.72], [11.41, 5.56, 0.22], [14.15, 6.58, 12.77], [4.18, 6.47, 10.26], [6.19, 13.48, 3.28], [10.13, 2.47, 0.45], [14.11, 3.37, 7.37], [7.41, 0.22, 6.29], [2.44, 7.43, 1.71], [8.23, 1.83, 8.87], [6.57, 1.69, 0.32], [5.07, 11.78, 6.44], [0.6, 11.1, 7.09], [0.53, 1.98, 12.51], [12.36, 12.99, 12.78], [1.23, 11.62, 5.12], [10.5, 7.48, 10.81], [5.58, 14.29, 14.06], [6.2, 7.59, 1.47], [2.99, 2.22, 6.22], [8.39, 6.62, 13.44], [8.9, 11.22, 6.62], [8.86, 13.31, 0.9], [7.45, 10.07, 3.9], [6.08, 2.77, 11.29], [0.77, 0.81, 14.2], [2.5, 5.78, 7.42], [1.82, 6.07, 12.55], [10.91, 4.81, 8.42], [13.57, 7.04, 2.49], [2.66, 3.13, 9.92], [0.82, 11.4, 0.33], [6.88, 8.74, 10.93], [6.97, 12.43, 9.35], [1.1, 0.17, 8.56], [4.71, 0.4, 8.79], [13.99, 11.54, 2.09], [10.12, 6.82, 3.34], [12.04, 11.47, 1.69], [9.1, 10.3, 8.47], [8.38, 2.19, 3.65], [12.99, 2.85, 12.54], [8.96, 11.93, 9.69], [12.09, 9.6, 5.21], [13.61, 8.02, 8.4], [1.26, 8.28, 5.22], [4.14, 4.66, 0.89], [1.08, 12.61, 11.39], [11.57, 9.43, 1.2]], "Se": [[12.79, 5.99, 5.98], [9.5, 10.38, 12.9], [1.42, 4.55, 4.11], [12.11, 3.52, 3.4], [5.78, 8.16, 6.68], [3.97, 9.87, 3.53], [4.7, 5.64, 4.43], [7.57, 5.63, 9.09]]}}, "density": {"method": "The volume that VASP's r²SCAN+rVV10 gave after the learned potential's quench.", "known_error": "It was about 4% under the measured density in 32 chalcogenide glasses and films.", "g_per_cm3": 2.6}, "thermal_conductivity": {"method": "Calculated by the harmonic theory of Allen and Feldman, in r²SCAN+rVV10 without spin, by our plane-wave PAW DFT code. That relaxed the cell's atoms again at its volume, to 0.003 eV/Å, and found its force constants by perturbation theory, at 300 eV and Γ. They were interpolated to 4×4×4 wavevectors, with the long-ranged forces of the Born charges. A mode's diffusivity sums its couplings to the others by the heat flux, and we gave that sum's delta function a Gaussian's standard deviation of 0.61 meV, which is four spacings of the lower half of the modes. The modes have Bose–Einstein statistics, and the structure is frozen at every temperature. Anharmonicity, the long free paths of sound waves, any electrons' heat and a film's interfaces are left out.", "known_error": "It usually reads low, and it failed its check on changes. For about 35 chalcogenide glasses and films at room temperature, it gave a median of about 0.75 of the measured value, and 0.6 to 1.15 for eight in ten. Most bulk selenides read about 0.7, as did Ge₂Sb₂Te₅, the best-measured film, while one laboratory's films and two Te-rich glasses mostly read high. It followed the changes among bulk Ge–Ga–Se glasses, but among like tellurides it did worse than assuming none. Other temperatures are unchecked, and many such glasses soften or crystallise below 600 K.", "cautions": ["Some of these results are doubtful; see the notes after them."], "at_300_k_w_per_m_k": 0.158, "along_x_y_and_z_at_300_k_w_per_m_k": [0.134, 0.187, 0.154], "by_temperature_w_per_m_k": {"100 K": 0.13, "150 K": 0.144, "200 K": 0.152, "250 K": 0.156, "300 K": 0.158, "400 K": 0.161, "500 K": 0.163, "600 K": 0.164}, "notes_on_the_results": {"cautions": ["In this cell, some interpolated modes away from Γ are imaginary, and are left out."]}}, "dielectric_response": {"method": "Perturbation theory in r²SCAN+rVV10 by our DFT code, on one shifted k-point, with the ions' part from the harmonic modes at Γ. One soft mode can dominate that part in a cell.", "known_error": "These weren't checked against measurements, and defect levels in a quenched cell's gap can inflate them. In 99 chalcogenide cells the electronic constant was a median 6% above that of a method in VASP, and the static one 9%.", "electronic_dielectric_constant": 4.31, "static_dielectric_constant": 5.57, "mean_born_charges_e": {"Ge": 2.38, "S": -0.8, "Se": -0.74}}, "run_times": ["r²SCAN+rVV10 relaxation, perturbation theory with a field and Allen–Feldman sums in our DFT code (100 atoms): 654 s on 16 vCPUs (AMD EPYC)."]}